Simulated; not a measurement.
{"formula": "BP3N6", "space_group": "P2_1/c", "property": "infrared spectrum", "method": {"name": "r²SCAN, from the harmonic vibrations at Γ and the Born charges", "program": "dft", "known_error": "In our tests of r²SCAN on 200 measured infrared and Raman lines of 41 crystals, half of the frequencies were within 1.6% and nine in ten within 7%, soft ones worst, but no intensity was compared with a measurement."}, "notes": ["By symmetry, the optical modes are 30Ag + 30Bg, seen in Raman spectra alone; and 29Au + 28Bu, seen in infrared spectra alone.", "Only a few kinds of bond are examined in naming a mode's motion, so it may also stretch others.", "The lines are at their harmonic, transverse frequencies. Stability away from Γ wasn't calculated. Intensities are areas, averaged over directions and for a mole of the formula as it's written. A relative one has the largest as 100, and is null where symmetry forbids the line. Brackets give the direction of the field that is absorbed. Only the main shares of the kinetic energy are given.", "The remaining notes are on the crystal's structure and ground state.", "The gap in r²SCAN is typically 20 to 30% too narrow, by our tests."], "caution": "Some of these results are doubtful; see the notes after them.", "structure": {"cell": {"a": 5.045, "b": 4.551, "c": 17.39, "beta": 106.4}, "sites": [["B", "4e", 0.2147, 0.0911, 0.3766], ["P", "4e", 0.0441, 0.0947, 0.2058], ["P", "4e", 0.2157, 0.6133, 0.036], ["P", "4e", 0.4602, 0.0888, 0.1181], ["N", "4e", 0.0548, 0.5543, 0.7946], ["N", "4e", 0.0757, 0.0154, 0.443], ["N", "4e", 0.2255, 0.068, 0.8578], ["N", "4e", 0.2878, 0.5559, 0.5372], ["N", "4e", 0.3298, 0.0498, 0.1902], ["N", "4e", 0.4909, 0.0566, 0.5947]], "relaxed_in": "r²SCAN", "starting_structure": "a calculated one from the Open Quantum Materials Database"}, "values": {"infrared_active_lines": 57, "strongest_line_cm-1": 1291, "its_intensity_km_per_mol": 1316, "total_intensity_km_per_mol": 14010, "highest_polar_longitudinal_frequency_cm-1": 1403, "lines": [{"frequency_cm-1": 126, "symmetry": "Au (∥ b)", "relative_intensity": 0, "raman_active": false, "kinetic_energy": "P 50%, N 44%"}, {"frequency_cm-1": 127, "symmetry": "Ag", "relative_intensity": null, "raman_active": true, "kinetic_energy": "P 49%, N 45%"}, {"frequency_cm-1": 134, "symmetry": "Bu (⊥ b)", "relative_intensity": 0, "raman_active": false, "kinetic_energy": "P 51%, N 44%"}, {"frequency_cm-1": 142, "symmetry": "Bg", "relative_intensity": null, "raman_active": true, "kinetic_energy": "P 53%, N 43%"}, {"frequency_cm-1": 174, "symmetry": "Bg", "relative_intensity": null, "raman_active": true, "kinetic_energy": "P 49%, N 49%"}, {"frequency_cm-1": 180, "symmetry": "Au (∥ b)", "relative_intensity": 0, "raman_active": false, "kinetic_energy": "N 56%, P 42%"}, {"frequency_cm-1": 194, "symmetry": "Ag", "relative_intensity": null, "raman_active": true, "kinetic_energy": "N 58%, P 41%"}, {"frequency_cm-1": 203, "symmetry": "Ag", "relative_intensity": null, "raman_active": true, "kinetic_energy": "N 55%, P 43%"}, {"frequency_cm-1": 204, "symmetry": "Bg", "relative_intensity": null, "raman_active": true, "kinetic_energy": "N 55%, P 42%"}, {"frequency_cm-1": 228, "symmetry": "Bu (⊥ b)", "relative_intensity": 3, "raman_active": false, "kinetic_energy": "N 77%, P 22%"}, {"frequency_cm-1": 247, "symmetry": "Au (∥ b)", "relative_intensity": 1, "raman_active": false, "kinetic_energy": "N 79%, P 20%"}, {"frequency_cm-1": 282, "symmetry": "Bu (⊥ b)", "relative_intensity": 0, "raman_active": false, "kinetic_energy": "N 69%, P 29%"}, {"frequency_cm-1": 283, "symmetry": "Au (∥ b)", "relative_intensity": 0, "raman_active": false, "kinetic_energy": "P 52%, N 47%"}, {"frequency_cm-1": 283, "symmetry": "Bg", "relative_intensity": null, "raman_active": true, "kinetic_energy": "N 71%, P 28%"}, {"frequency_cm-1": 284, "symmetry": "Ag", "relative_intensity": null, "raman_active": true, "kinetic_energy": "N 65%, P 32%"}, {"frequency_cm-1": 296, "symmetry": "Bg", "relative_intensity": null, "raman_active": true, "kinetic_energy": "N 64%, P 30%"}, {"frequency_cm-1": 298, "symmetry": "Ag", "relative_intensity": null, "raman_active": true, "kinetic_energy": "N 60%, P 40%"}, {"frequency_cm-1": 314, "symmetry": "Au (∥ b)", "relative_intensity": 0, "raman_active": false, "kinetic_energy": "N 68%, P 30%"}, {"frequency_cm-1": 323, "symmetry": "Au (∥ b)", "relative_intensity": 1, "raman_active": false, "kinetic_energy": "P 50%, N 45%"}, {"frequency_cm-1": 342, "symmetry": "Au (∥ b)", "relative_intensity": 0, "raman_active": false, "kinetic_energy": "N 72%, P 24%"}, {"frequency_cm-1": 361, "symmetry": "Bu (⊥ b)", "relative_intensity": 0, "raman_active": false, "kinetic_energy": "N 60%, P 37%"}, {"frequency_cm-1": 363, "symmetry": "Bu (⊥ b)", "relative_intensity": 0, "raman_active": false, "kinetic_energy": "N 64%, P 34%"}, {"frequency_cm-1": 363, "symmetry": "Ag", "relative_intensity": null, "raman_active": true, "kinetic_energy": "N 80%, P 18%"}, {"frequency_cm-1": 368, "symmetry": "Bg", "relative_intensity": null, "raman_active": true, "kinetic_energy": "N 74%, P 23%"}, {"frequency_cm-1": 372, "symmetry": "Ag", "relative_intensity": null, "raman_active": true, "kinetic_energy": "P 65%, N 34%"}, {"frequency_cm-1": 402, "symmetry": "Bu (⊥ b)", "relative_intensity": 0, "raman_active": false, "kinetic_energy": "N 76%, P 22%"}, {"frequency_cm-1": 415, "symmetry": "Bg", "relative_intensity": null, "raman_active": true, "kinetic_energy": "N 56%, P 41%"}, {"frequency_cm-1": 429, "symmetry": "Bg", "relative_intensity": null, "raman_active": true, "kinetic_energy": "N 79%, P 20%"}, {"frequency_cm-1": 434, "symmetry": "Ag", "relative_intensity": null, "raman_active": true, "kinetic_energy": "N 80%, P 17%"}, {"frequency_cm-1": 445, "symmetry": "Bu (⊥ b)", "relative_intensity": 4, "raman_active": false, "kinetic_energy": "N 62%, P 34%"}, {"frequency_cm-1": 448, "symmetry": "Au (∥ b)", "relative_intensity": 2, "raman_active": false, "kinetic_energy": "N 79%, P 20%"}, {"frequency_cm-1": 456, "symmetry": "Ag", "relative_intensity": null, "raman_active": true, "kinetic_energy": "N 61%, P 37%"}, {"frequency_cm-1": 456, "symmetry": "Bg", "relative_intensity": null, "raman_active": true, "kinetic_energy": "N 63%, P 30%"}, {"frequency_cm-1": 460, "symmetry": "Ag", "relative_intensity": null, "raman_active": true, "kinetic_energy": "N 59%, P 35%"}, {"frequency_cm-1": 468, "symmetry": "Bu (⊥ b)", "relative_intensity": 3, "raman_active": false, "kinetic_energy": "N 63%, P 35%"}, {"frequency_cm-1": 474, "symmetry": "Au (∥ b)", "relative_intensity": 14, "raman_active": false, "kinetic_energy": "N 70%, P 29%"}, {"frequency_cm-1": 476, "symmetry": "Bg", "relative_intensity": null, "raman_active": true, "kinetic_energy": "N 48%, P 46%"}, {"frequency_cm-1": 489, "symmetry": "Bg", "relative_intensity": null, "raman_active": true, "kinetic_energy": "N 67%, P 28%"}, {"frequency_cm-1": 490, "symmetry": "Bu (⊥ b)", "relative_intensity": 5, "raman_active": false, "kinetic_energy": "N 73%, P 21%"}, {"frequency_cm-1": 491, "symmetry": "Ag", "relative_intensity": null, "raman_active": true, "kinetic_energy": "N 64%, P 28%"}, {"frequency_cm-1": 496, "symmetry": "Au (∥ b)", "relative_intensity": 0, "raman_active": false, "kinetic_energy": "N 74%, P 26%"}, {"frequency_cm-1": 507, "symmetry": "Au (∥ b)", "relative_intensity": 15, "raman_active": false, "kinetic_energy": "N 59%, P 39%"}, {"frequency_cm-1": 508, "symmetry": "Bu (⊥ b)", "relative_intensity": 33, "raman_active": false, "kinetic_energy": "N 65%, P 35%"}, {"frequency_cm-1": 511, "symmetry": "Ag", "relative_intensity": null, "raman_active": true, "kinetic_energy": "N 68%, P 26%"}, {"frequency_cm-1": 523, "symmetry": "Bu (⊥ b)", "relative_intensity": 11, "raman_active": false, "kinetic_energy": "N 59%, P 40%"}, {"frequency_cm-1": 525, "symmetry": "Bg", "relative_intensity": null, "raman_active": true, "kinetic_energy": "N 74%, P 25%"}, {"frequency_cm-1": 527, "symmetry": "Au (∥ b)", "relative_intensity": 1, "raman_active": false, "kinetic_energy": "N 66%, P 31%"}, {"frequency_cm-1": 543, "symmetry": "Ag", "relative_intensity": null, "raman_active": true, "kinetic_energy": "P 48%, N 41%"}, {"frequency_cm-1": 547, "symmetry": "Ag", "relative_intensity": null, "raman_active": true, "kinetic_energy": "P 55%, N 36%"}, {"frequency_cm-1": 554, "symmetry": "Au (∥ b)", "relative_intensity": 10, "raman_active": false, "kinetic_energy": "P 52%, N 41%"}, {"frequency_cm-1": 557, "symmetry": "Bg", "relative_intensity": null, "raman_active": true, "kinetic_energy": "N 47%, P 40%"}, {"frequency_cm-1": 561, "symmetry": "Bg", "relative_intensity": null, "raman_active": true, "kinetic_energy": "P 69%, N 23%"}, {"frequency_cm-1": 570, "symmetry": "Au (∥ b)", "relative_intensity": 0, "raman_active": false, "kinetic_energy": "P 52%, N 37%"}, {"frequency_cm-1": 575, "symmetry": "Bu (⊥ b)", "relative_intensity": 21, "raman_active": false, "kinetic_energy": "N 55%, P 36%"}, {"frequency_cm-1": 583, "symmetry": "Ag", "relative_intensity": null, "raman_active": true, "kinetic_energy": "N 48%, P 42%"}, {"frequency_cm-1": 584, "symmetry": "Bu (⊥ b)", "relative_intensity": 0, "raman_active": false, "kinetic_energy": "P 56%, N 37%"}, {"frequency_cm-1": 601, "symmetry": "Bg", "relative_intensity": null, "raman_active": true, "kinetic_energy": "N 58%, P 35%"}, {"frequency_cm-1": 704, "symmetry": "Ag", "relative_intensity": null, "raman_active": true, "kinetic_energy": "N 47%, B 28%, P 25%"}, {"frequency_cm-1": 726, "symmetry": "Au (∥ b)", "relative_intensity": 0, "raman_active": false, "kinetic_energy": "B 40%, N 38%, P 22%"}, {"frequency_cm-1": 745, "symmetry": "Bg", "relative_intensity": null, "raman_active": true, "kinetic_energy": "N 35%, P 34%, B 31%"}, {"frequency_cm-1": 749, "symmetry": "Bu (⊥ b)", "relative_intensity": 14, "raman_active": false, "kinetic_energy": "B 37%, N 32%, P 31%"}, {"frequency_cm-1": 765, "symmetry": "Au (∥ b)", "relative_intensity": 6, "raman_active": false, "kinetic_energy": "N 46%, B 29%, P 25%"}, {"frequency_cm-1": 770, "symmetry": "Ag", "relative_intensity": null, "raman_active": true, "kinetic_energy": "B 40%, P 32%, N 28%"}, {"frequency_cm-1": 779, "symmetry": "Bg", "relative_intensity": null, "raman_active": true, "kinetic_energy": "P 44%, N 34%, B 22%"}, {"frequency_cm-1": 782, "symmetry": "Ag", "relative_intensity": null, "raman_active": true, "kinetic_energy": "N 40%, P 31%, B 29%"}, {"frequency_cm-1": 784, "symmetry": "Bu (⊥ b)", "relative_intensity": 9, "raman_active": false, "kinetic_energy": "P 52%, N 34%", "motion": "stretches P–N"}, {"frequency_cm-1": 788, "symmetry": "Bg", "relative_intensity": null, "raman_active": true, "kinetic_energy": "N 38%, P 36%, B 25%"}, {"frequency_cm-1": 789, "symmetry": "Au (∥ b)", "relative_intensity": 7, "raman_active": false, "kinetic_energy": "B 47%, P 35%, N 17%"}, {"frequency_cm-1": 807, "symmetry": "Bu (⊥ b)", "relative_intensity": 7, "raman_active": false, "kinetic_energy": "B 44%, P 35%, N 21%"}, {"frequency_cm-1": 814, "symmetry": "Bg", "relative_intensity": null, "raman_active": true, "kinetic_energy": "P 48%, N 27%, B 25%"}, {"frequency_cm-1": 819, "symmetry": "Bu (⊥ b)", "relative_intensity": 0, "raman_active": false, "kinetic_energy": "P 46%, B 34%, N 20%"}, {"frequency_cm-1": 822, "symmetry": "Ag", "relative_intensity": null, "raman_active": true, "kinetic_energy": "P 55%, N 30%"}, {"frequency_cm-1": 833, "symmetry": "Au (∥ b)", "relative_intensity": 7, "raman_active": false, "kinetic_energy": "P 53%, B 24%, N 23%"}, {"frequency_cm-1": 855, "symmetry": "Bu (⊥ b)", "relative_intensity": 83, "raman_active": false, "kinetic_energy": "N 62%, P 26%", "motion": "stretches P–N"}, {"frequency_cm-1": 857, "symmetry": "Ag", "relative_intensity": null, "raman_active": true, "kinetic_energy": "N 68%, B 25%", "motion": "stretches B–N and P–N"}, {"frequency_cm-1": 861, "symmetry": "Bg", "relative_intensity": null, "raman_active": true, "kinetic_energy": "N 66%, B 29%"}, {"frequency_cm-1": 862, "symmetry": "Au (∥ b)", "relative_intensity": 66, "raman_active": false, "kinetic_energy": "N 63%, B 22%, P 15%", "motion": "stretches B–N and P–N"}, {"frequency_cm-1": 863, "symmetry": "Bu (⊥ b)", "relative_intensity": 79, "raman_active": false, "kinetic_energy": "N 58%, B 37%", "motion": "stretches B–N"}, {"frequency_cm-1": 868, "symmetry": "Au (∥ b)", "relative_intensity": 9, "raman_active": false, "kinetic_energy": "N 66%, P 20%", "motion": "stretches P–N and B–N"}, {"frequency_cm-1": 872, "symmetry": "Ag", "relative_intensity": null, "raman_active": true, "kinetic_energy": "N 65%, B 21%", "motion": "stretches P–N"}, {"frequency_cm-1": 878, "symmetry": "Bg", "relative_intensity": null, "raman_active": true, "kinetic_energy": "N 61%, B 29%", "motion": "stretches P–N and B–N"}, {"frequency_cm-1": 903, "symmetry": "Ag", "relative_intensity": null, "raman_active": true, "kinetic_energy": "N 76%", "motion": "stretches P–N and B–N"}, {"frequency_cm-1": 904, "symmetry": "Bu (⊥ b)", "relative_intensity": 92, "raman_active": false, "kinetic_energy": "N 58%, B 31%", "motion": "stretches B–N"}, {"frequency_cm-1": 916, "symmetry": "Au (∥ b)", "relative_intensity": 6, "raman_active": false, "kinetic_energy": "N 69%, P 17%", "motion": "stretches P–N"}, {"frequency_cm-1": 924, "symmetry": "Au (∥ b)", "relative_intensity": 44, "raman_active": false, "kinetic_energy": "N 60%, P 21%, B 19%", "motion": "stretches B–N and P–N"}, {"frequency_cm-1": 927, "symmetry": "Bg", "relative_intensity": null, "raman_active": true, "kinetic_energy": "N 59%, B 23%, P 18%", "motion": "stretches B–N and P–N"}, {"frequency_cm-1": 934, "symmetry": "Ag", "relative_intensity": null, "raman_active": true, "kinetic_energy": "N 58%, P 25%, B 17%", "motion": "stretches P–N"}, {"frequency_cm-1": 944, "symmetry": "Bu (⊥ b)", "relative_intensity": 15, "raman_active": false, "kinetic_energy": "N 76%, P 22%", "motion": "stretches P–N"}, {"frequency_cm-1": 946, "symmetry": "Au (∥ b)", "relative_intensity": 16, "raman_active": false, "kinetic_energy": "N 79%", "motion": "stretches P–N"}, {"frequency_cm-1": 953, "symmetry": "Bu (⊥ b)", "relative_intensity": 73, "raman_active": false, "kinetic_energy": "N 70%, B 18%", "motion": "stretches P–N and B–N"}, {"frequency_cm-1": 956, "symmetry": "Bg", "relative_intensity": null, "raman_active": true, "kinetic_energy": "N 64%, P 35%", "motion": "stretches P–N"}, {"frequency_cm-1": 960, "symmetry": "Ag", "relative_intensity": null, "raman_active": true, "kinetic_energy": "N 64%, P 32%", "motion": "stretches P–N"}, {"frequency_cm-1": 973, "symmetry": "Ag", "relative_intensity": null, "raman_active": true, "kinetic_energy": "N 73%, P 22%", "motion": "stretches P–N"}, {"frequency_cm-1": 974, "symmetry": "Bg", "relative_intensity": null, "raman_active": true, "kinetic_energy": "N 76%, P 21%", "motion": "stretches P–N"}, {"frequency_cm-1": 978, "symmetry": "Bu (⊥ b)", "relative_intensity": 4, "raman_active": false, "kinetic_energy": "N 73%, P 26%", "motion": "stretches P–N"}, {"frequency_cm-1": 979, "symmetry": "Au (∥ b)", "relative_intensity": 0, "raman_active": false, "kinetic_energy": "N 69%, P 29%", "motion": "stretches P–N"}, {"frequency_cm-1": 998, "symmetry": "Au (∥ b)", "relative_intensity": 66, "raman_active": false, "kinetic_energy": "N 82%", "motion": "stretches P–N"}, {"frequency_cm-1": 1000, "symmetry": "Bg", "relative_intensity": null, "raman_active": true, "kinetic_energy": "N 80%", "motion": "stretches P–N"}, {"frequency_cm-1": 1004, "symmetry": "Ag", "relative_intensity": null, "raman_active": true, "kinetic_energy": "N 82%", "motion": "stretches P–N"}, {"frequency_cm-1": 1011, "symmetry": "Bu (⊥ b)", "relative_intensity": 27, "raman_active": false, "kinetic_energy": "N 84%", "motion": "stretches P–N"}, {"frequency_cm-1": 1019, "symmetry": "Bu (⊥ b)", "relative_intensity": 85, "raman_active": false, "kinetic_energy": "N 76%, P 16%", "motion": "stretches P–N"}, {"frequency_cm-1": 1037, "symmetry": "Bg", "relative_intensity": null, "raman_active": true, "kinetic_energy": "N 75%, P 20%", "motion": "stretches P–N"}, {"frequency_cm-1": 1046, "symmetry": "Au (∥ b)", "relative_intensity": 0, "raman_active": false, "kinetic_energy": "N 77%", "motion": "stretches P–N"}, {"frequency_cm-1": 1063, "symmetry": "Ag", "relative_intensity": null, "raman_active": true, "kinetic_energy": "N 71%", "motion": "stretches P–N"}, {"frequency_cm-1": 1089, "symmetry": "Bg", "relative_intensity": null, "raman_active": true, "kinetic_energy": "N 72%, P 18%", "motion": "stretches P–N"}, {"frequency_cm-1": 1097, "symmetry": "Bu (⊥ b)", "relative_intensity": 3, "raman_active": false, "kinetic_energy": "N 76%, P 23%", "motion": "stretches P–N"}, {"frequency_cm-1": 1103, "symmetry": "Au (∥ b)", "relative_intensity": 8, "raman_active": false, "kinetic_energy": "N 71%, P 20%", "motion": "stretches P–N"}, {"frequency_cm-1": 1167, "symmetry": "Ag", "relative_intensity": null, "raman_active": true, "kinetic_energy": "N 88%", "motion": "stretches P–N and B–N"}, {"frequency_cm-1": 1169, "symmetry": "Bg", "relative_intensity": null, "raman_active": true, "kinetic_energy": "N 87%", "motion": "stretches P–N and B–N"}, {"frequency_cm-1": 1258, "symmetry": "Bu (⊥ b)", "relative_intensity": 52, "raman_active": false, "kinetic_energy": "N 81%, P 19%", "motion": "stretches P–N"}, {"frequency_cm-1": 1284, "symmetry": "Au (∥ b)", "relative_intensity": 51, "raman_active": false, "kinetic_energy": "N 82%, P 17%", "motion": "stretches P–N"}, {"frequency_cm-1": 1290, "symmetry": "Bg", "relative_intensity": null, "raman_active": true, "kinetic_energy": "N 80%, P 19%", "motion": "stretches P–N"}, {"frequency_cm-1": 1291, "symmetry": "Bu (⊥ b)", "relative_intensity": 100, "raman_active": false, "kinetic_energy": "N 86%", "motion": "stretches P–N"}, {"frequency_cm-1": 1291, "symmetry": "Ag", "relative_intensity": null, "raman_active": true, "kinetic_energy": "N 79%, P 20%", "motion": "stretches P–N"}, {"frequency_cm-1": 1328, "symmetry": "Ag", "relative_intensity": null, "raman_active": true, "kinetic_energy": "N 78%, P 18%", "motion": "stretches P–N"}, {"frequency_cm-1": 1329, "symmetry": "Bg", "relative_intensity": null, "raman_active": true, "kinetic_energy": "N 78%, P 19%", "motion": "stretches P–N"}, {"frequency_cm-1": 1333, "symmetry": "Au (∥ b)", "relative_intensity": 8, "raman_active": false, "kinetic_energy": "N 77%, P 19%", "motion": "stretches P–N"}]}, "ground_state": {"method": "r²SCAN", "program": "dft", "energy_above_hull_meV_per_atom": 11, "magnetic_order": "none"}, "notes_on_the_results": {"notes": ["The second strongest line, at 904 cm⁻¹, is 92% as strong as the strongest, so a small error could make them change places.", "The Born charges, as means over directions and each element's atoms, are 2.51 for B, 3.85 for P and −2.34 for N. A line's dipole needn't follow from the mean Born charges, since their principal values run from 2.42 to 4.65 for P and from −4.36 to −1.34 for N."]}, "run_times": {"this_property": ["r²SCAN DFPT Γ-point phonons, permittivity and Born charges with their ground state (40 atoms, 24 k-points, further k-points of its own for the field's response): 1.8 min on 16 vCPUs (Intel Xeon)."]}}